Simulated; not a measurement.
{"formula": "ScSnF7", "space_group": "P2_1/c", "property": "Mössbauer parameters", "of": {"nucleus": "119Sn"}, "method": {"name": "r²SCAN", "program": "dft", "known_error": "In our tests its isomer shifts missed 27 measured ones by 0.12 mm/s on average, and its splittings were typically a quarter off, and too large for tin(II)."}, "notes": ["The parameters are for atoms at rest. Velocities are for the γ ray of 23.87 keV. The splitting has the sign of eQVzz, for the excited level's tabulated quadrupole moment Q of −132 mb (Stone, IAEA, INDC(NDS)-0833, 2021).", "The isomer shift is against CaSnO₃ or SnO₂, from the density at the nucleus by a straight line that is fitted to the measured shifts of 27 sites. How well it ranks similar crystals hasn't been tested.", "Spin–orbit coupling is left out, which can move the gradients at and beside Sn. In our tests it moved some heavy elements' by next to nothing, and Bi's in Bi₂Se₃ by over half.", "The remaining notes are on the crystal's structure and ground state.", "The gap of a halide in r²SCAN is typically 25 to 35% too narrow, by our tests."], "values": {"sites": {"Sn": {"isomer_shift_mm_per_s": -0.4, "quadrupole_splitting_mm_per_s": 0.29, "Vzz_1e21_V_per_m2": -3.33, "asymmetry": 0.59, "Vzz_axis": "towards a neighbouring F"}}}, "structure": {"cell": {"a": 8.481, "b": 5.375, "c": 11.512, "beta": 116.64}, "sites": [["Sc", "4e", 0.1828, 0.2412, 0.266], ["Sn", "4e", 0.2701, 0.7391, 0.0436], ["F", "4e", 0.0129, 0.7471, 0.9451], ["F", "4e", 0.0255, 0.5753, 0.7352], ["F", "4e", 0.254, 0.5302, 0.1801], ["F", "4e", 0.2731, 0.0211, 0.1539], ["F", "4e", 0.2647, 0.0735, 0.4502], ["F", "4e", 0.2942, 0.546, 0.4152], ["F", "4e", 0.4732, 0.2148, 0.3615]], "relaxed_in": "r²SCAN", "starting_structure": "a guess, made by putting other elements into another crystal's structure, and relaxing or resizing it with learned potentials"}, "ground_state": {"method": "r²SCAN", "program": "dft", "energy_above_hull_meV_per_atom": 0, "magnetic_order": "none"}, "notes_on_the_results": {"notes": ["By Löwdin's projections, Sn's valence shell holds 0.69 s and 1.19 p electrons, of which the p orbital along the axis of Vzz holds 0.40 electrons, and the two across it 0.39 each on average. These counts move charge from anions to cations, so they compare only between sites with like neighbours, and to about 0.03 electron. In our tests an imbalance of under 0.2 electron followed the gradient poorly. In a few test crystals an s electron was worth about +3.6 mm/s of shift, and a p electron −0.4."]}, "run_times": {"this_property": ["r²SCAN single point with electric field gradients (36 atoms, 96 k-points): 18 s on 16 vCPUs (AMD EPYC).", "r²SCAN single point (36 atoms, 96 k-points): 23 s on 16 vCPUs (AMD EPYC).", "Together these used 11 vCPU-minutes."]}}